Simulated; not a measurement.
{"formula": "ThZr2Sn", "space_group": "Cmcm", "property": "relaxed structure and formation energy", "method": {"name": "r²SCAN", "program": "our DFT code", "known_error": "On alloys and other crystals with few anions or none in our tests, it missed measured formation enthalpies by 0.05 eV per atom and volumes by 1.5% on average. Its competing phases and elements may have used any of our builds. Put on one zero, their energies agreed within 0.13 meV per atom in nine of ten, but about one magnetic run in fifty ended in another state."}, "notes": ["A learned potential took the relaxation's first steps, and DFT finished it. No distortion of lower symmetry was looked for, except any that an order of spins or orbitals brings, so the crystal may be unstable against one.", "The values with spin–orbit coupling rest on a further run, with no atom moved. All the others leave it out. In our tests on ThN and ThTe, the coupling raised the formation energy by 0.01 eV per atom in our DFT code, but by 0.06 and 0.03 in VASP.", "The hull is built from a list of measured and predicted phases of these elements, in the same method. Most of those were relaxed by a learned potential and then loosely by DFT, which in a few left the potential's cell as it was.", "In our tests the cohesive energies of 22 transition metals missed by 0.4 eV per atom on average, and a compound carries its elements' errors in proportion.", "In our tests the cohesive energies of Th to Cm missed by up to 1 eV per atom.", "The states at the Fermi level are averaged over about 0.1 eV.", "A label such as Zr1 counts that element's sites, in the structure's order.", "Our list of phases has no other structure of this formula, so none was compared.", "r²SCAN puts grey tin, the reference for Sn, about 0.1 eV per atom too far below white tin, the metal (against the real difference in Mehl et al., arXiv:2010.07168). So a metal's formation energy can be about 0.1 eV too high for each Sn atom, as our fit to measured intermetallics also finds, with a wide scatter. That changes its energy above the hull only where elemental Sn is a competing phase.", "Thorium has no stable isotope, so this crystal is radioactive."], "structure": {"cell": {"a": 4.411, "b": 22.021, "c": 4.419}, "sites": [["Th", "4c", 0, 0.1952, 0.25], ["Zr", "4c", 0, 0.5511, 0.25], ["Zr", "4c", 0, 0.9485, 0.25], ["Sn", "4c", 0, 0.3465, 0.25]], "relaxed_in": "r²SCAN", "before_relaxation": {"source": "a calculated one from the Alexandria database", "space_group": "Cmcm", "cell": {"a": 4.399, "b": 22.053, "c": 4.405}, "sites": [["Th", "4c", 0, 0.1957, 0.25], ["Zr", "4c", 0, 0.5517, 0.25], ["Zr", "4c", 0, 0.9482, 0.25], ["Sn", "4c", 0, 0.3463, 0.25]]}}, "values": {"formation_energy_eV_per_atom": -0.424, "energy_above_hull_meV_per_atom": 0, "cohesive_energy_eV_per_atom": 5.57, "band_gap_eV": 0.0, "states_at_fermi_level_per_eV_per_atom": 0.72, "unenhanced_sommerfeld_coefficient_mJ_per_K2_per_mol_of_atoms": 1.7, "density_g_per_cm3": 8.25, "volume_Å3_per_atom": 26.83, "magnetic_order": "none", "formation_energy_with_spin_orbit_eV_per_atom": -0.434, "band_gap_with_spin_orbit_eV": 0.0, "states_at_fermi_level_with_spin_orbit_per_eV_per_atom": 0.68, "dimensions_of_bonding": 3, "is_polar": false, "nearest_neighbours_Å": {"Zr–Zr": 3.12, "Zr–Sn": 3.15, "Th–Sn": 3.25}, "neighbours": {"Th": "5 Sn (4 at 3.25 and 1 at 3.33 Å), 4 Zr at 3.86 Å and 4 Th at 3.95 Å", "Zr1": "8 Zr (4 at 3.12, 2 at 3.15 and 2 at 3.16 Å), 2 Sn at 3.16 Å and 2 Th at 3.86 Å", "Zr2": "8 Zr (4 at 3.12, 2 at 3.16 and 2 at 3.17 Å), 2 Sn at 3.15 Å and 2 Th at 3.86 Å", "Sn": "4 Zr (2 at 3.15 and 2 at 3.16 Å) and 5 Th (4 at 3.25 and 1 at 3.33 Å)"}, "lowest_mixture_of_other_formulas": [{"formula": "Zr5Sn3", "space_group": "P6_3/mcm", "share_of_atoms": 0.667, "formation_energy_eV_per_atom": -0.633, "structure_is_from": "the Materials Project"}, {"formula": "Th", "share_of_atoms": 0.25}, {"formula": "Zr", "share_of_atoms": 0.083}], "energy_above_that_mixture_meV_per_atom": -2}, "notes_on_the_results": {"notes": ["The formation energy is relative to fcc Th, ω-Zr (lower in r²SCAN than its usual form) and grey Sn.", "The relaxed crystal is itself among the listed phases, one from Alexandria.", "No lower state came from starting with parallel or opposed spins."]}, "run_times": {"relaxation_and_ground_state": ["The learned potential PET-MAD, first guess at the structure, which DFT may not use (8 atoms): 11 s on 4 vCPUs (AMD EPYC).", "Our DFT code, r²SCAN single point, 12 runs: from 10 s (8 atoms, 48 k-points, spin-polarised) to 98 s (16 atoms, 144 k-points, spin-polarised, light settings) on 4 vCPUs, summing to 6.6 min.", "Our DFT code, r²SCAN relaxation (8 atoms, 243 k-points, 6 steps): 16 s on 4 vCPUs (AMD EPYC 9R45).", "Our DFT code, r²SCAN single point with band energies (8 atoms, 243 k-points, bands at 198 k-points): 25 s on 4 vCPUs (Intel Xeon 6975P-C).", "Our DFT code, r²SCAN single point with density of states (8 atoms, 100 k-points, 800-point k-mesh for the density of states): 27 s on 4 vCPUs (Intel Xeon 6975P-C).", "Our DFT code, r²SCAN+SOC single point with density of states (8 atoms, 100 k-points, 800-point k-mesh for the density of states): 50 s on 4 vCPUs (Intel Xeon 6975P-C).", "Together these used 35 vCPU-minutes."]}}